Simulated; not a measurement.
{"step": "SiH2I* → SiH2* + I*", "face": "ZrSi₂(021)", "about": "Part of a network of reactions for the thermal atomic layer deposition of ZrSi2 on itself. The slab was cut from the crystal at rev-vdW-DF2's lattice (a = 3.698, b = 14.789, c = 3.674 Å), and is 8.9 Å thick, with its lowest 56% of atoms held and Si outermost. In rev-vdW-DF2 it had the lowest surface energy, by only 2.8%, of 36 endings of 9 low-index faces that aren't polar, each in its smallest cell, at chemical potentials midway between those of the film's equilibria with its two neighbouring solids. In rev-vdW-DF2's tests of this slab with Cl, CO and an adatom, a finer k-mesh than the energies' moved an energy of adsorption by up to 0.02 eV (1.3%), a wider cell (where the site was the same) by 0.03 eV (2.3%), and more held layers by 0.10 eV (7.1%), where the percentages are of those energies' mean size. By rev-vdW-DF2's static energies this ending would take up more Si even at the film's Si-poor limit, so a lone fragment here binds to a face that would probably be partly covered.", "method": "Plane-wave PAW DFT in our DFT code. rev-vdW-DF2 made the structures and vibrations, from starts that learned potentials proposed, and r²SCAN+rVV10, optB88-vdW and RPBE are single points on those structures. optB88-vdW is close kin to rev-vdW-DF2, so their agreement shows little, and RPBE has no dispersion, so it binds large fragments too weakly. A star marks what is adsorbed. Each fragment is alone in its cell on a clean face, where a film that grows is crowded and rough. Energies are electronic, with no zero-point energy unless they say so. The slab is Zr18Si36, with its lowest 30 atoms held, in a cell of 0.92 nm² by 25 Å, with a dipole correction. Its k-mesh is 2×2 shifted for structures and 3×3 for energies, which are extrapolated from a Gaussian smearing of 0.2 eV. Each energy had a search for lower electronic states. rev-vdW-DF2's also tested for a magnet, and the other methods have spin only where it found one. Wavenumbers are with the slab held still, so by the reduced mass the stretch of a bond to one of its atoms is too low, by up to about half where that atom is much the lighter. Reactants and products are each at their lowest found, and apart, from runs that aren't among those timed here. Atoms count as bonded within 1.22 times the sum of their covalent radii plus 0.1 Å, and hollows of different stacking aren't told apart.", "search": "The learned potential PET-MAD began 18 scans and 40 guesses with the bonds half made, and refined the lowest, which it also tried at 24 other places. Another learned potential climbed from 32 copies of the lowest tops. DFT tried 1 of the lowest paths, and a lower one may exist. Moves between sites and conformers are taken to be faster than the step. One calculator jumped between all these structures, which is the likely cause of any warning on its trajectory's energy.", "known_errors": ["Against 15 barriers of small molecules on Ru, Rh, Ir and NiAl, derived from measurements (three are those of functionals that match molecular beams, one of them RPBE), the mean absolute error was 0.41 eV (46% of the mean size) in rev-vdW-DF2, 0.50 (55%) in r²SCAN+rVV10, 0.35 (39%) in optB88-vdW and 0.16 (18%) in RPBE. On average rev-vdW-DF2 put the 7 from the gas 0.56 eV (77%) too low, the 5 splittings on the surface 0.29 eV (31%) too low and the 3 recombinations 0.28 eV (22%) too high. In rev-vdW-DF2, 29 differences between them of over 0.2 eV (0.87 on average) were 58% off, and 86% had the right sign. So rev-vdW-DF2 missed our pass mark (0.2 eV and 25%, with differences under 50% off and 85% right in sign). RPBE met it. Trends between faces are barely tested. No measured case had a halogen, a precursor or a large ligand, or was on Mo or a silicide.", "A random 162 steps were searched again on PET-MAD alone, about three times as hard and from another seed. In rev-vdW-DF2 its top was over 0.1 eV lower (about 14% of a typical barrier) in 24, and that much higher in 11. Only 10 of the lower ones were converged saddles that lead to the products, and those were at most 0.5 eV lower.", "As a test of the program alone, VASP made r²SCAN+rVV10 single points on the same structures for 1099 steps of smaller fragments without spin. Its barriers differed from our DFT code's by a mean 0.004 eV (0.6% of their mean size), and by at most 0.03."], "outcome": "The top is a saddle that was converged on DFT's forces, with a negative curvature along its mode. DFT relaxations from its two sides gave the structures before and after it. Those could stop at 0.05 eV/Å, so either may be a shelf and no true minimum.", "top_above_the_reactants_eV": {"rev-vdW-DF2": 0.19, "r²SCAN+rVV10": 0.24, "optB88-vdW": 0.26, "RPBE": 0.46, "range": "0.27 eV, 94% of their mean size (0.07 eV without RPBE)"}, "reaction_energy_eV": {"rev-vdW-DF2": -0.81, "r²SCAN+rVV10": -0.91, "optB88-vdW": -0.7, "RPBE": -0.6, "range": "0.31 eV, 41% of their mean size (0.21 eV without RPBE)", "signs": "agree"}, "rates": {"about": "By transition-state theory, at kT/h over the highest in free energy of the top and the two sides, with no tunnelling, diffusion or count of equivalent paths. Where two fragments meet, a constant is per site, and is to be multiplied by both coverages. The adsorbate's atoms vibrate harmonically on a rigid slab, with imaginary modes and those under 50 cm⁻¹ raised to that, which understates the entropy of what is loosely bound.", "°C": [200, 300, 400], "forward": {"rev-vdW-DF2_zero_point_change_to_the_top_eV": -0.06, "rev-vdW-DF2_prefactor_over_the_top_at_300_°C_per_s": "1.2e+13", "log10_rate_constant_per_s": {"rev-vdW-DF2": [11.7, 12.0, 12.2], "r²SCAN+rVV10": [11.1, 11.5, 11.8], "optB88-vdW": [10.9, 11.3, 11.6], "RPBE": [8.8, 9.6, 10.2], "range": [2.9, 2.4, 2.0], "range_without_RPBE": [0.8, 0.7, 0.6]}}, "backward": {"rev-vdW-DF2_zero_point_change_to_the_top_eV": -0.04, "rev-vdW-DF2_prefactor_over_the_top_at_300_°C_per_s": "2.0e+13", "log10_rate_constant_per_s": {"rev-vdW-DF2": [3.1, 4.9, 6.2], "r²SCAN+rVV10": [1.4, 3.5, 5.0], "optB88-vdW": [3.4, 5.2, 6.4], "RPBE": [2.4, 4.3, 5.7], "range": [2.0, 1.7, 1.4], "range_without_RPBE": [2.0, 1.7, 1.4]}}}, "in_rev-vdW-DF2": {"apart": {"SiH2I*": "Si to 1 Si and 1 Zr; H to 1 Zr", "I*": "I to 1 Si and 1 Zr", "SiH2*": "Si to 2 Si and 2 Zr; H to 1 Zr"}, "along_the_path": {"before": {"eV_against_the_top_on_the_structures_mesh": -0.11, "parting_Si1–I4_Å": 2.59, "bonded": "Si to 1 Si and 1 Zr; H to 1 Zr; I to 1 Zr"}, "top": {"eV_against_the_top_on_the_structures_mesh": 0.0, "parting_Si1–I4_Å": 3.25, "bonded": "Si to 1 Si and 1 Zr; H to 1 Zr; I to 1 Si and 1 Zr"}, "after": {"eV_against_the_top_on_the_structures_mesh": -0.16, "parting_Si1–I4_Å": 3.94, "bonded": "Si to 1 Si and 1 Zr; H to 1 Zr; I to 1 Si and 1 Zr"}}, "at_the_top": {"bonds_to_the_slab_Å": {"Si1–Si(s)": [2.24], "Si1–Zr(s)": [2.91], "H3–Zr(s)": [2.16], "I4–Si(s)": [2.64], "I4–Zr(s)": [3.06]}, "own_bonds_Å": {"Si1–H2": 1.5, "Si1–H3": 1.55}, "bader_charge_e": -0.77, "bader_charges_e": {"Si1": 0.9, "H2": -0.61, "H3": -0.67, "I4": -0.39}, "work_function_eV": {"clean": 4.95, "with_it": 4.37}, "d_band_centre_of_the_bonded_atoms_when_clean_eV": 1.3, "largest_move_of_a_slab_atom_Å": 0.31, "wavenumbers_cm-1": "94i 47 60 109 118 224 279 347 539 1078 1760 2114", "structure_Å": "Si1 0.00 0.00 1.33; H2 0.51 0.49 2.65; H3 -1.27 0.87 1.09; I4 -1.95 -2.59 1.60; Zr(s) -1.19 1.17 -1.06; Si(s) 1.16 -0.39 -0.55; Zr(s) -3.24 -1.90 -1.09; Si(s) -0.90 -3.48 -0.66"}}, "doubts": ["Some of these results are doubtful; see the notes after them."], "notes_on_the_results": {"doubts": ["SiH2I* has a pose 0.24 eV lower in rev-vdW-DF2 that counts as broken, though its Si–I distance is only 3.39 Å, so its energy depends on where a bond is taken to end."]}, "run_times": ["a search for a fragment's poses with the learned potential PET-MAD (58 atoms): 237 s on 16 vCPUs (Intel Xeon).", "a search for a step's saddles with the learned potential PET-MAD (58 atoms): 425 s on 16 vCPUs (AMD EPYC).", "rev-vdW-DF2 search for a saddle and its ends in our DFT code, with the learned potential PET-MAD choosing the steps, 3 runs (58 atoms): 190 to 553 s each on 16 vCPUs (AMD EPYC, Intel Xeon).", "rev-vdW-DF2 relaxation of a slab in our DFT code (54 atoms): 18 s on 16 vCPUs (AMD EPYC).", "rev-vdW-DF2 single point on a slab in our DFT code, with a search for lower electronic states, 3 runs (54 to 58 atoms): 11 to 206 s each on 16 vCPUs (AMD EPYC, Intel Xeon).", "r²SCAN+rVV10 single point on a slab in our DFT code, with a search for lower electronic states, 2 runs (54 to 58 atoms): 105 to 201 s each on 16 vCPUs (Intel Xeon).", "optB88-vdW single point on a slab in our DFT code, with a search for lower electronic states, 2 runs (54 to 58 atoms): 22 to 50 s each on 16 vCPUs (AMD EPYC, Intel Xeon).", "RPBE single point on a slab in our DFT code, with a search for lower electronic states, 2 runs (54 to 58 atoms): 16 to 48 s each on 16 vCPUs (AMD EPYC, Intel Xeon).", "searches for saddles and their ends with a learned potential, and not DFT (58 atoms): 21 s on one shared H100.", "rev-vdW-DF2 force constants of an adsorbate by finite differences in our DFT code (58 atoms): 331 s on 16 vCPUs (Intel Xeon)."]}